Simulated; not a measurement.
{"formula": "NaTl2Sc3F12", "space_group": "R-3m", "property": "band gap", "method": {"name": "HSE06, without phonons or spin–orbit coupling, but for the values that name the coupling", "program": "dft", "known_error": "In our tests on ten halides of Tl or Pb, HSE06 without spin–orbit coupling missed the measured gap by 0.3 eV on average, either way."}, "notes": ["The change that spin–orbit coupling makes to the gap is from HSE06 made self-consistent with it.", "In our tests on five halides of Tl or Pb, HSE06's gap with the coupling was 0.4 to 1.0 eV narrower than the measured one.", "Coordinates of k are in the reciprocal axes of the conventional cell."], "values": {"band_gap_eV": 6.52, "gap_type": "indirect", "valence_top_at": "Γ", "conduction_bottom_at": "zone-boundary point k = (0, 0, 1.5)", "least_direct_gap_eV": 6.62, "least_direct_gap_at": "zone-boundary point k = (0, 0, 1.5)", "band_gap_with_spin_orbit_eV": 6.3, "least_direct_gap_with_spin_orbit_eV": 6.4}, "structure": {"cell": {"a": 7.785, "c": 17.9}, "sites": [["Na", "3a", 0, 0, 0], ["Tl", "6c", 0, 0, 0.3584], ["Sc", "9d", 0.5, 0, 0.5], ["F", "18h", 0.123, 0.877, 0.165], ["F", "18h", 0.1651, 0.8349, 0.7227]], "relaxed_in": "r²SCAN", "starting_structure": "a calculated one from the Alexandria database"}, "ground_state": {"method": "r²SCAN", "program": "dft", "energy_above_hull_meV_per_atom": 47, "band_gap_eV": 5.8, "band_gap_with_spin_orbit_eV": 5.56, "magnetic_order": "none"}, "run_times": {"this_property": ["HSE06 single point with band energies, 2 runs (18 atoms): 16 s (16 k-points, bands at 1 k-point) and 21 s (3×3×3 k-mesh, bands at 3 k-points) on 16 vCPUs (Intel Xeon).", "HSE06+SOC single point with band energies (18 atoms, 16 k-points, bands at 1 k-point): 54 s on 32 vCPUs (Intel Xeon).", "Together these used 39 vCPU-minutes."]}}